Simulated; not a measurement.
{"property": "adsorption energy beyond DFT", "adsorbate": "AlMe2Cl", "adsorbate_name": "chlorodimethylaluminium", "adsorbate_formula": "C2H6AlCl", "surface": "bare Pd(111)", "series": ["Adsorption of the methylaluminium chlorides on bare Pd(111), changing the number of Cl", "Adsorption of compounds of Al on bare Pd(111), changing the ligands", "Adsorption of AlMe2Cl on the close-packed faces of bare metals, changing the metal"], "definition": "The energy of the slab with one adsorbate, less those of the relaxed clean slab and the free adsorbate, so that a negative one means binding. It has no zero-point, thermal or spin–orbit term.", "slab": "The slab was cut from the bulk crystal, with 4 atomic layers. The lowest 2 are held at the bulk's places. Its cell has 64 Pd, and one adsorbate on one side, which is 0.95 per nm².", "structures": "A value beyond DFT is from single points on r²SCAN+rVV10's lattice and structures, and not at its own minimum. The structure with the adsorbate is the lowest found in which it stays whole, from poses that learned potentials proposed. Its Al is bonded to 3 Pd of the surface; 1 of its C is bonded to 1 Pd of the surface; its Cl is bonded to 1 Pd of the surface.", "methods": {"RPA": "Exact exchange and the RPA's correlation on PBEsol's orbitals, with PAW, cutoffs of 570 eV for the orbitals and 200 eV for the response, and the DFT code's own corrections for that cutoff and for the mesh. It takes the whole slab, without spin, in a cell 24 Å high, with a shifted 2×2 mesh, and the free adsorbate in a box. The slab has Fermi–Dirac smearing of 0.1 eV.", "the functionals": "Plane-wave PAW DFT, with a dipole correction and Gaussian smearing of 0.2 eV, extrapolated to none. r²SCAN+rVV10 relaxed the slabs at a cutoff of 570 eV with a shifted 2×2 mesh, and their energies are single points with a shifted 3×3 mesh. rev-vdW-DF2 and vdW-DF2 each relaxed the lowest structure and its references again, with no search of its own (so a looser form may be lower in it) and with the slab scaled to its own lattice, at 510 eV (570 for vdW-DF2). The free adsorbate is in a box, at Γ with 0.01 eV of smearing, relaxed from a conformer that the learned potential OrbMol chose. The DFT code's cutoffs are the middle of a smooth edge, and its single points have its search for lower electronic states. The slab's runs have no spin, though r²SCAN+rVV10 would lower the clean one's free energy at this smearing by 0.43 eV by making it magnetic, which is probably an artefact."}, "known_errors": {"beyond DFT": "This sort of face and adsorbate is unchecked against measurements. Against 16 measured energies of NH₃ and small organic molecules on Cu, Ag, Au and Pt, RPA erred by 0.12 eV (18%) on average, and missed our marks for changes between like cases; r²SCAN+rVV10 erred by 0.22 eV (31%) in the same cases. In tests of convergence alone, a finer mesh or a higher response cutoff moved the RPA by 0.01 eV (1%) on average.", "the functionals": "Against 16 measured energies of NH₃ and small organic molecules on Cu, Ag, Au and Pt, r²SCAN+rVV10 failed our check. It missed them by 0.22 eV on average (31% of their mean), always binding too strongly, and changes between like cases by 0.22 eV (42%). The other methods' errors in the energies were 11% in rev-vdW-DF2, 34% in vdW-DF2 and 55% in RPBE (4 cases). None of those adsorbates had Al or Cl. Against the RPA on its own structures, on Cu, Ru, Mo and TiN, r²SCAN+rVV10 bound molecules more strongly by 0.42 eV on average (44%, in 38 cases), and atoms and radicals by 0.45 eV (12%, in 17). rev-vdW-DF2 did so by 21% and 13%. In 70 random cases, two searches that were at least as thorough as this one differed by over 0.05 eV in five (by up to 1.2 eV, or about 50%), and in a sixth only one of them found a minimum with the molecule whole. So a lower structure is missed in a few per cent or more. In 25 cases, 1.3 to 2 times the area moved the energy by 0.02 eV on average (1%), and 0.19 at most. On ten metallic faces two more held layers moved CO's and O's energies by 0.06 eV on average (2%), and by 0.13 at most."}, "notes": ["The energies count from a single molecule, but its vapour can be largely dimers or larger clusters, from which it would bind less strongly."], "doubts": ["Some of these results are doubtful; see the notes after them."], "adsorption_energy_eV": {"RPA": -1.68, "r²SCAN+rVV10": -2.26, "rev-vdW-DF2": -1.9}, "agreement": "All the methods agree on the sign.", "structure": {"about": "In Å, from the slab's nearest atom, with z along the outward normal.", "cell_ang": [[11.004, 0.0, 0.0], [-5.502, 9.529, 0.0], [0.0, 0.0, 28.0]], "adsorbate": ["Al 1.62 0.51 1.82", "C 2.43 -0.53 3.27", "H 3.49 -0.30 3.34", "H 2.32 -1.60 3.08", "H 1.97 -0.29 4.23", "C -0.59 -0.16 2.03", "H -0.42 -1.16 2.41", "H -1.67 0.02 1.95", "H -0.29 0.59 2.78", "Cl 1.50 2.68 2.37"], "nearest_atoms_of_the_slab": ["Pd 0.00 0.00 0.00", "Pd -2.73 0.03 -0.20", "Pd 2.85 0.00 -0.20", "Pd 1.43 2.43 -0.11", "Pd -1.33 -2.39 -0.21", "Pd -1.35 2.42 -0.19", "Pd 1.44 -2.36 -0.17", "Pd 2.82 4.80 -0.21", "Pd 0.04 4.80 -0.20", "Pd 4.20 2.40 -0.19", "Pd 4.18 -2.36 -0.18"]}, "notes_on_the_results": {"doubts": ["It counts as whole, but has 1 Al–C bond stretched by over 18%, and so has gone part of the way to a reaction."]}, "run_times": ["the RPA on PBEsol's orbitals, in the DFT code (74 atoms): 250 s on one H100.", "the RPA on PBEsol's orbitals, in the DFT code (64 atoms): 200 s on one H200.", "the RPA on PBEsol's orbitals, for the free adsorbate, in the DFT code (10 atoms): 28 s on one H100."]}